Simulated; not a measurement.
{"formula": "La12Co5Ga", "space_group": "C2/m", "property": "orbital make-up of the electronic states", "method": {"name": "r²SCAN, with Löwdin's projections of the states", "program": "our DFT code", "known_error": "In our tests on 61 crystals, our DFT code and VASP agreed within 0.05 eV on a centre and 1 point on a share nine times in ten, but another choice of orbitals often changes a share by 10 to 60% of itself, and typically moves a centre by 0.1 eV, or by 0.3 for an early metal's d and 0.7 for a metal's p."}, "notes": ["Our DFT code projects the states on free atoms' orbitals, made orthogonal by Löwdin's method, and our own script averages over energy, so counts and shares are approximate.", "A shell's centre is the mean energy of the middle 80% of its filled states, over all its element's atoms, and its marks are the means around their 10% and 90% points. Its count includes its share of the bonds, so a formally empty shell has one too.", "Energies are from the Fermi level, and states are counted down to −12 eV, or −17 for La 5d, Ga 4s and Ga 4p. A shell may have gaps between its marks, so its centre is a mean and needn't be a level. Weight in a distant band can pull a mark far out, and the centre too.", "Densities of states are of both spins, and are converged to about 5%, except beside narrow peaks and in dips. Those at the Fermi level are averaged over about 0.1 eV, so beside a steep edge they take in its tail.", "The rest of the states lies in shells that aren't named, such as most elements' outer s, or in no orbital, as between the atoms. Most metals' empty p shells aren't projected on, so their neighbours' counts and shares take in part of that weight.", "The d shell of La is wide enough to take in part of the neighbours' states, so its weight in the filled states and at the Fermi level can be too high.", "The f shell of La is empty in the free atom, so its count is mixed in from other states, and its weight in the filled states and at the Fermi level depends much on the projection.", "The remaining notes are on the crystal's structure and ground state.", "r²SCAN puts the magnetic metals Cr, Fe and Co too low in energy beside many of their compounds, so one that has been made can seem unstable, most of all where that element is among its competing phases.", "r²SCAN can give a metal moments that are too large, or that the real one lacks, and can choose the wrong order."], "caution": "The crystal's structure or ground state is in some doubt; see the notes after the results.", "structure": {"cell": {"a": 13.896, "b": 9.994, "c": 9.557, "beta": 131.55}, "sites": [["La", "4i", 0.3134, 0, 0.6253], ["La", "4i", 0.3528, 0, 0.0315], ["La", "8j", 0.003, 0.1732, 0.6993], ["La", "8j", 0.2146, 0.1888, 0.2092], ["Co", "2a", 0, 0, 0], ["Co", "4g", 0, 0.3075, 0], ["Co", "4i", 0.1419, 0, 0.634], ["Ga", "2d", 0, 0.5, 0.5]], "relaxed_in": "r²SCAN", "starting_structure": "a calculated one from the Alexandria database"}, "values": {"filled_shells": {"La 5d": {"electrons_per_atom": 2.3, "centre_eV": -1.5, "lower_mark_eV": -3.0, "upper_mark_eV": -0.3}, "La 4f": {"electrons_per_atom": 0.2, "centre_eV": -1.25, "lower_mark_eV": -2.3, "upper_mark_eV": -0.3}, "Co 3d": {"electrons_per_atom": 7.9, "centre_eV": -1.71, "lower_mark_eV": -2.5, "upper_mark_eV": -0.8}, "Ga 4s": {"electrons_per_atom": 1.3, "centre_eV": -5.82, "lower_mark_eV": -5.9, "upper_mark_eV": -4.2}, "Ga 4p": {"electrons_per_atom": 2.2, "centre_eV": -1.2, "lower_mark_eV": -2.4, "upper_mark_eV": -0.3}}, "states_at_the_fermi_level_per_eV_per_atom": 0.72, "mean_states_per_eV_per_atom_in_ranges_from_the_fermi_level": {"−1.5 to 0 eV": 1.29, "−0.3 to 0 eV": 0.78, "0 to 0.3 eV": 0.69, "0 to 1.5 eV": 1.21}, "shares_at_the_fermi_level_percent": {"La 5d": 57, "Co 3d": 16, "La 4f": 6, "Ga 4p": 5, "the rest": 15}, "states_at_the_fermi_level_per_eV_per_atom_of_its_element": {"La 5d": 0.62, "La 4f": 0.07, "Co 3d": 0.41, "Ga 4s": 0.026, "Ga 4p": 0.59}}, "ground_state": {"method": "r²SCAN", "program": "our DFT code", "energy_above_hull_meV_per_atom": 46, "magnetic_order": "antiferromagnetic", "kind_of_order_is_decided_in_this_method": false}, "notes_on_the_results": {"notes": ["Within 1.5 eV of the Fermi level the density of states, per eV and atom and averaged over about 0.1 eV, is highest (2.10) at the lower end of that range. Within 1.5 eV of the Fermi level it is lowest (0.68) at +0.10 eV.", "The remaining notes are on the crystal's structure and ground state.", "The crystal's relaxation began in space group Immm with 18 atoms in the primitive cell, and didn't keep that symmetry.", "The magnetic order is undecided, since the lowest states are too close to rank with confidence."]}, "run_times": {"this_property": ["Our DFT code, r²SCAN single point with density of states (36 atoms, 75 k-points, 320-point k-mesh for the density of states, spin-polarised): 13 min on 16 vCPUs (AMD EPYC)."]}}